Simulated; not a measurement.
{"formula": "BaCdSbH", "space_group": "P4/nmm", "property": "band gap", "method": {"name": "HSE06, without phonons or spin–orbit coupling, but for the values that name the coupling", "program": "dft", "known_error": "In our tests on 27 semiconductors to which it gave under 1 eV, HSE06 missed the measured gap by 0.2 eV on average."}, "notes": ["The change that spin–orbit coupling makes to the gap is from HSE06 made self-consistent with it.", "In our tests on 16 gaps under 4 eV, HSE06 with the coupling was 0.2 eV narrower than measured on average, and it can be 1 eV narrower in an ionic crystal."], "caution": "Some of these results are doubtful; see the notes after them.", "values": {"band_gap_eV": 0.37, "gap_type": "direct", "valence_top_at": "Z", "conduction_bottom_at": "Z", "least_direct_gap_eV": 0.37, "band_gap_with_spin_orbit_eV": 0.23, "least_direct_gap_with_spin_orbit_eV": 0.23}, "structure": {"origin_choice": 2, "cell": {"a": 4.66, "c": 9.205}, "sites": [["Ba", "2c", 0.25, 0.25, 0.3601], ["Cd", "2a", 0.75, 0.25, 0], ["Sb", "2c", 0.25, 0.25, 0.8052], ["H", "2b", 0.75, 0.25, 0.5]], "relaxed_in": "r²SCAN+rVV10", "starting_structure": "a calculated one, made by putting other elements into a structure from the Materials Project or the Crystallography Open Database and relaxing it with the learned potential PET-OMat"}, "ground_state": {"method": "r²SCAN+rVV10", "program": "dft", "energy_above_hull_meV_per_atom": 45, "band_gap_eV": 0.1, "band_gap_with_spin_orbit_eV": 0.0, "magnetic_order": "none"}, "notes_on_the_results": {"notes": ["In so narrow a gap the coupling may have inverted the bands, which this calculation doesn't check.", "The remaining notes are on the crystal's structure and ground state.", "The crystal lies 45 meV per atom above another structure of this formula, one from our own calculations in space group P3m1."]}, "run_times": {"this_property": ["HSE06 single point (8 atoms, 64 k-points): 11 s on 16 vCPUs (AMD EPYC).", "HSE06 single point with band energies (8 atoms, 64 k-points, bands at 3 k-points): 16 s on 16 vCPUs (AMD EPYC).", "HSE06+SOC single point (8 atoms, 64 k-points): 94 s on 16 vCPUs (Intel Xeon).", "HSE06+SOC single point with band energies, 2 runs (8 atoms, 64 k-points, bands at 3 k-points): 1.8 to 2.0 min each on 16 vCPUs (AMD EPYC).", "Together these used 93 vCPU-minutes."]}}